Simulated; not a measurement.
{"formula": "Cu2ZnSiTe2Se2", "space_group": "C2", "property": "quasiparticle band gap", "method": {"name": "G₀W₀ from r²SCAN with the DFT code's correction for the incomplete basis, without phonons or spin–orbit coupling, but for the values that name the coupling", "program": "The DFT code, with the basis correction from", "known_error": "In our tests on 40 compounds of Cu, G₀W₀ from r²SCAN with the basis correction and the self-energy's diagonal alone missed 26 measured band gaps by 0.3 eV on average (by 14% in the median) and by 0.8 at worst, and was too wide in 6 and too narrow in 20. It lay from 0.19 eV below to 0.78 eV above the 14 measured optical gaps, which excitons can lower, and differed from them by 7% in the median. Spin–orbit coupling was included in those tests."}, "notes": ["For the gap with spin–orbit coupling, each band edge is moved as the coupling moves it in r²SCAN."], "structure": {"cell": {"a": 12.779, "b": 5.76, "c": 5.737, "beta": 115.88}, "sites": [["Cu", "4c", 0.2498, 0, 0.2779], ["Zn", "2a", 0, 0.4869, 0], ["Si", "2b", 0, 0.0264, 0.5], ["Te", "4c", 0.1314, 0.7658, 0.8697], ["Se", "4c", 0.1234, 0.2446, 0.3836]], "relaxed_in": "r²SCAN", "starting_structure": "a calculated one from the Open Quantum Materials Database"}, "values": {"band_gap_eV": 1.41, "gap_type": "direct", "valence_top_at": "Γ", "conduction_bottom_at": "Γ", "least_direct_gap_eV": 1.41, "numerical_error_eV": 0.25, "quasiparticle_weight_at_valence_top": 0.72, "quasiparticle_weight_at_conduction_bottom": 0.77, "gap_between_the_same_states_in_r²SCAN_eV": 0.72, "gap_between_the_same_states_with_bare_exchange_eV": 8.1, "band_gap_with_spin_orbit_eV": 1.31, "least_direct_gap_with_spin_orbit_eV": 1.31}, "ground_state": {"method": "r²SCAN", "program": "dft", "energy_above_hull_meV_per_atom": 37, "band_gap_eV": 0.72, "band_gap_with_spin_orbit_eV": 0.62, "magnetic_order": "none"}, "notes_on_the_results": {"notes": ["On 72 k-points, with the screening and the empty bands cut off at 100 eV, G₀W₀'s gap is an unconverged 1.08 eV between the final edge states. Extrapolating the mesh, from 32 and 72 points, changes that by +0.05 eV. The DFT code's own correction for the incomplete basis, taken from two further runs on that finer mesh, one without it and one with it and with the program's own choice of bands and screening cutoff, changes it by +0.28 eV. The numerical error is about ±0.25 eV, mostly from the basis. The basis's share of that error isn't measured for this crystal, but is taken as 40% of the correction, and at least 0.25 eV.", "The compact d levels of Cu and Zn converge very slowly with the basis in GW, so where they form a band edge, the gap rests on the DFT code's correction for that basis, and may be off by a few tenths of an eV. Its accuracy isn't established for Zn, where the error may be larger.", "As is usual, this G₀W₀ takes only the self-energy's diagonal, and linearises the quasiparticle equation. The weights Z are from the runs without the basis correction.", "The DFT code gives the quasiparticle levels and their correction for the basis, and our own scripts extrapolate them in k-points and interpolate them onto a denser mesh of k-points."]}, "run_times": {"this_property": ["G₀W₀@r²SCAN quasiparticle energies with their ground state, 2 runs (8 atoms, 490 bands, 100 eV screening cutoff): 22 s (32 k-points) and 54 s (72 k-points) on 16 vCPUs (AMD EPYC).", "r²SCAN single point with band energies, 2 runs (8 atoms, 135 k-points): 12 s (bands at 32 k-points) and 16 s (bands at 2 k-points) on 4 vCPUs (AMD EPYC).", "G₀W₀@r²SCAN quasiparticle energies without the basis correction, with their ground state (8 atoms, 72 k-points, 490 bands, 100 eV screening cutoff): 8.5 min on 4 vCPUs (Intel Xeon).", "G₀W₀@r²SCAN quasiparticle energies with the basis correction, with their ground state (8 atoms, 72 k-points, 317 bands, 100 eV screening cutoff): 7.3 min on 4 vCPUs (Intel Xeon).", "r²SCAN+SOC single point with band energies (8 atoms, 75 k-points, with a search for the band edges over many further k-points): 21 s on 16 vCPUs (AMD EPYC).", "Together these used 91 vCPU-minutes."]}}